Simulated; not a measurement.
{"formula": "BaNdFe2O5", "space_group": "P4/mmm", "property": "band gap and magnetic moments under pressure", "method": {"name": "r²SCAN+U (U = 2.5 eV on Fe), from cells of slightly less and more volume with the shape and atoms relaxed, at 0 K", "program": "our DFT code", "known_error": "In our tests of r²SCAN on nine mostly stiff crystals without moments, the gap's dE/d ln V was on average 1.0 eV from the measured one and its dE/dP 7 meV per GPa, though a soft crystal's error per GPa can be many times that, and those tests say nothing of a magnet's slopes; none of those tests used our PAW files with 4f in the core."}, "notes": ["With 4f held in the core, the band edges are those of the other electrons, and the real crystal may have a 4f level between them.", "The remaining notes are on the crystal's structure and ground state.", "A real form can lie above another if it is made at high pressure or temperature. DFT can also misrank two forms, as r²SCAN puts rutile above anatase, and hcp Co above bcc.", "Nd is calculated as trivalent, with its 4f electrons held in the core, so their moment and levels are left out. Its PAW file is pslibrary's, regenerated with an added f projector that was set by agreement with VASP.", "In our tests on oxides, the gap in r²SCAN with a U missed measured ones by 0.5 eV on average, and was about as often too wide as too narrow.", "r²SCAN+U can choose the wrong magnetic order, or give one to a crystal that really has none."], "caution": "The crystal's structure or ground state is in some doubt; see the notes after the results.", "structure": {"cell": {"a": 3.974, "c": 7.585}, "sites": [["Ba", "1a", 0, 0, 0], ["Nd", "1b", 0, 0, 0.5], ["Fe", "2h", 0.5, 0.5, 0.2646], ["O", "1c", 0.5, 0.5, 0], ["O", "4i", 0, 0.5, 0.3014]], "relaxed_in": "r²SCAN+U (U = 2.5 eV on Fe)", "starting_structure": "a measured one from the Crystallography Open Database"}, "values": {"gap_slope_with_pressure_meV_per_GPa": 29.7, "gap_slope_with_log_volume_eV": -4.16, "least_direct_gap_slope_with_log_volume_eV": -4.44, "log_moment_slope_with_log_volume": 0.05, "hydrostatic_bulk_modulus_GPa": 140}, "ground_state": {"method": "r²SCAN+U", "program": "our DFT code", "energy_above_hull_meV_per_atom": 18, "band_gap_eV": 0.94, "magnetic_order_without_4f_moments": "antiferromagnetic"}, "notes_on_the_results": {"notes": ["With 2% less and more volume (steps of 0.02 in ln V), and the shape and atoms relaxed, in the same magnetic order, the pressure changes by +2.92 and −2.68 GPa, which is a bulk modulus of 140 GPa. Each 1% of volume changes a by 0.24% and c by 0.51%.", "The r²SCAN+U gap changes by +84 meV when squeezed and by −82 meV when stretched, so dE/d ln V is −4.16 eV and dE/dP is 29.7 meV per GPa.", "The least direct gap changes by +91 meV when squeezed and by −87 meV when stretched, so its dE/d ln V is −4.44 eV and its dE/dP is 31.7 meV per GPa.", "The integral of the spin density's size, which is 0.93 μB per atom, changes by −0.11% when squeezed and by +0.09% when stretched, so d ln m/d ln V is 0.05.", "The remaining notes are on the crystal's structure and ground state.", "Another structure of this formula, one from the Materials Project in space group Pmma, lies 7 meV per atom below the crystal.", "The lowest calculated mixture of competing phases rests on the fitted energy of Fe, with which that metal's compounds are usually off by 0.1 eV for each of its atoms, and seldom by over 0.3. Alloys and other metal-rich compounds of Fe are left out in r²SCAN+U, and one of them might lower the mixture."]}, "run_times": {"this_property": ["Our DFT code, r²SCAN+U relaxation in a fixed cell, 5 runs (18 atoms, 200 k-points, spin-polarised): from 18 s (1 step) to 33 s (4 steps) on 16 vCPUs (AMD EPYC), summing to 2.1 min.", "Our DFT code, r²SCAN+U single point with band energies, 3 runs (18 atoms, 200 k-points, spin-polarised): from 13 s (bands at 23 k-points) to 21 s (bands at 34 k-points) on 16 vCPUs (AMD EPYC), summing to 54 s.", "Together these used 49 vCPU-minutes."]}}